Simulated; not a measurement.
{"series": "dissociative adsorption, as the crystal changes (reaction: Si₂H₆(g) → SiH₃* + SiH₃*; face: (111)-2×2 with adatoms; cover of the other sites: none; site: an adatom and the nearest rest atom)", "what_changes": "the crystal", "about": "These values are gathered from the members' own records, and the series may have further members that aren't given here. A pair of members is compared in the methods that have both. The methods disagree on it if two put it in opposite orders, each by more than any stated margin, and it's otherwise too close to tell if one is within that margin. Signs are counted likewise. A percentage is null where the mean size is within the margin. Agreement between methods doesn't show that they're right.", "quantities": [{"quantity": "the barrier from the lowest earlier minimum on the surface to the saddle, in eV", "methods_and_checks": ["Plane-wave PAW DFT on slabs in the DFT code, with no zero-point terms. A learned potential proposed the structures, r²SCAN+rVV10 converged them, and any other method is a single point on those. This sort of step missed our check against measurements. Against 3 measured activation energies of hydrides' and HCl's sticking on Si(001) and Ge(001), with zero-point terms added and the lowest of our mechanisms for each, r²SCAN+rVV10 was off by 0.33 eV on average (98% of their mean size), and too low in each. On the same structures the error was 0.26 eV (77%) in HSE06-D3(BJ), 0.21 eV (62%) in rev-vdW-DF2, 0.19 eV (57%) in RPBE. An apparent activation energy of sticking is only a rough measure of the saddle's energy from the gas. RPBE has no dispersion term, so can put a state that dispersion binds, as it does a large adsorbed molecule, far too high. The methods' agreement is therefore also counted without it."], "members": [{"member": "Ge, at an adatom and the nearest rest atom (bare Ge and bare Ge)", "r²SCAN+rVV10": 0.78, "HSE06-D3(BJ)": 0.84, "rev-vdW-DF2": 0.9, "RPBE": 0.9}, {"member": "Si, at an adatom and the nearest rest atom (bare Si and bare Si)", "r²SCAN+rVV10": 0.47, "HSE06-D3(BJ)": 0.48, "rev-vdW-DF2": 0.52, "RPBE": 0.51}], "agreement": {"margin": 0.03, "all methods but RPBE": {"on_each_member's_sign": {"agree": 2, "disagree": 0}, "on_each_pair's_order": {"agree": 1, "disagree": 0}}, "all methods": {"on_each_member's_sign": {"agree": 2, "disagree": 0}, "on_each_pair's_order": {"agree": 1, "disagree": 0}}, "HSE06-D3(BJ) against r²SCAN+rVV10": {"on_each_member's_sign": {"agree": 2, "disagree": 0}, "on_each_pair's_order": {"agree": 1, "disagree": 0}, "mean_difference": 0.035, "mean_absolute_difference_as_percent_of_the_mean_size": 5.6, "mean_absolute_difference_in_changes_between_members_as_percent_of_their_mean_size": 16.1}, "rev-vdW-DF2 against r²SCAN+rVV10": {"on_each_member's_sign": {"agree": 2, "disagree": 0}, "on_each_pair's_order": {"agree": 1, "disagree": 0}, "mean_difference": 0.085, "mean_absolute_difference_as_percent_of_the_mean_size": 13.6, "mean_absolute_difference_in_changes_between_members_as_percent_of_their_mean_size": 22.6}, "RPBE against r²SCAN+rVV10": {"on_each_member's_sign": {"agree": 2, "disagree": 0}, "on_each_pair's_order": {"agree": 1, "disagree": 0}, "mean_difference": 0.08, "mean_absolute_difference_as_percent_of_the_mean_size": 12.8, "mean_absolute_difference_in_changes_between_members_as_percent_of_their_mean_size": 25.8}}}, {"quantity": "the largest rise on the whole way from the reactants to the products, any desorption included, in eV", "methods_and_checks": ["Plane-wave PAW DFT on slabs in the DFT code, with no zero-point terms. A learned potential proposed the structures, r²SCAN+rVV10 converged them, and any other method is a single point on those. This sort of step missed our check against measurements. Against 3 measured activation energies of hydrides' and HCl's sticking on Si(001) and Ge(001), with zero-point terms added and the lowest of our mechanisms for each, r²SCAN+rVV10 was off by 0.33 eV on average (98% of their mean size), and too low in each. On the same structures the error was 0.26 eV (77%) in HSE06-D3(BJ), 0.21 eV (62%) in rev-vdW-DF2, 0.19 eV (57%) in RPBE. An apparent activation energy of sticking is only a rough measure of the saddle's energy from the gas. RPBE has no dispersion term, so can put a state that dispersion binds, as it does a large adsorbed molecule, far too high. The methods' agreement is therefore also counted without it."], "members": [{"member": "Ge, at an adatom and the nearest rest atom (bare Ge and bare Ge)", "r²SCAN+rVV10": 0.78, "HSE06-D3(BJ)": 0.84, "rev-vdW-DF2": 0.9, "RPBE": 1.11}, {"member": "Si, at an adatom and the nearest rest atom (bare Si and bare Si)", "r²SCAN+rVV10": 0.47, "HSE06-D3(BJ)": 0.48, "rev-vdW-DF2": 0.52, "RPBE": 0.71}], "agreement": {"margin": 0.03, "all methods but RPBE": {"on_each_member's_sign": {"agree": 2, "disagree": 0}, "on_each_pair's_order": {"agree": 1, "disagree": 0}}, "all methods": {"on_each_member's_sign": {"agree": 2, "disagree": 0}, "on_each_pair's_order": {"agree": 1, "disagree": 0}}, "HSE06-D3(BJ) against r²SCAN+rVV10": {"on_each_member's_sign": {"agree": 2, "disagree": 0}, "on_each_pair's_order": {"agree": 1, "disagree": 0}, "mean_difference": 0.035, "mean_absolute_difference_as_percent_of_the_mean_size": 5.6, "mean_absolute_difference_in_changes_between_members_as_percent_of_their_mean_size": 16.1}, "rev-vdW-DF2 against r²SCAN+rVV10": {"on_each_member's_sign": {"agree": 2, "disagree": 0}, "on_each_pair's_order": {"agree": 1, "disagree": 0}, "mean_difference": 0.085, "mean_absolute_difference_as_percent_of_the_mean_size": 13.6, "mean_absolute_difference_in_changes_between_members_as_percent_of_their_mean_size": 22.6}, "RPBE against r²SCAN+rVV10": {"on_each_member's_sign": {"agree": 2, "disagree": 0}, "on_each_pair's_order": {"agree": 1, "disagree": 0}, "mean_difference": 0.285, "mean_absolute_difference_as_percent_of_the_mean_size": 45.6, "mean_absolute_difference_in_changes_between_members_as_percent_of_their_mean_size": 29.0}}}, {"quantity": "the saddle's energy from the gas, in eV", "methods_and_checks": ["Plane-wave PAW DFT on slabs in the DFT code, with no zero-point terms. A learned potential proposed the structures, r²SCAN+rVV10 converged them, and any other method is a single point on those. This sort of step missed our check against measurements. Against 3 measured activation energies of hydrides' and HCl's sticking on Si(001) and Ge(001), with zero-point terms added and the lowest of our mechanisms for each, r²SCAN+rVV10 was off by 0.33 eV on average (98% of their mean size), and too low in each. On the same structures the error was 0.26 eV (77%) in HSE06-D3(BJ), 0.21 eV (62%) in rev-vdW-DF2, 0.19 eV (57%) in RPBE. An apparent activation energy of sticking is only a rough measure of the saddle's energy from the gas. RPBE has no dispersion term, so can put a state that dispersion binds, as it does a large adsorbed molecule, far too high. The methods' agreement is therefore also counted without it."], "members": [{"member": "Ge, at an adatom and the nearest rest atom (bare Ge and bare Ge)", "r²SCAN+rVV10": 0.43, "HSE06-D3(BJ)": 0.31, "rev-vdW-DF2": 0.55, "RPBE": 1.11}, {"member": "Si, at an adatom and the nearest rest atom (bare Si and bare Si)", "r²SCAN+rVV10": 0.11, "HSE06-D3(BJ)": -0.06, "rev-vdW-DF2": 0.12, "RPBE": 0.71}], "agreement": {"margin": 0.03, "all methods but RPBE": {"on_each_member's_sign": {"agree": 1, "disagree": 1}, "on_each_pair's_order": {"agree": 1, "disagree": 0}}, "all methods": {"on_each_member's_sign": {"agree": 1, "disagree": 1}, "on_each_pair's_order": {"agree": 1, "disagree": 0}}, "HSE06-D3(BJ) against r²SCAN+rVV10": {"on_each_member's_sign": {"agree": 1, "disagree": 1}, "on_each_pair's_order": {"agree": 1, "disagree": 0}, "mean_difference": -0.145, "mean_absolute_difference_as_percent_of_the_mean_size": 53.7, "mean_absolute_difference_in_changes_between_members_as_percent_of_their_mean_size": 15.6}, "rev-vdW-DF2 against r²SCAN+rVV10": {"on_each_member's_sign": {"agree": 2, "disagree": 0}, "on_each_pair's_order": {"agree": 1, "disagree": 0}, "mean_difference": 0.065, "mean_absolute_difference_as_percent_of_the_mean_size": 24.1, "mean_absolute_difference_in_changes_between_members_as_percent_of_their_mean_size": 34.4}, "RPBE against r²SCAN+rVV10": {"on_each_member's_sign": {"agree": 2, "disagree": 0}, "on_each_pair's_order": {"agree": 1, "disagree": 0}, "mean_difference": 0.64, "mean_absolute_difference_as_percent_of_the_mean_size": 237.0, "mean_absolute_difference_in_changes_between_members_as_percent_of_their_mean_size": 25.0}}}, {"quantity": "the adsorption energy, in eV", "methods_and_checks": ["Plane-wave PAW DFT on slabs in the DFT code, with no zero-point terms. A learned potential proposed the structures, r²SCAN+rVV10 converged them, and any other method is a single point on those. This sort of step missed our check against measurements. Against 3 measured activation energies of hydrides' and HCl's sticking on Si(001) and Ge(001), with zero-point terms added and the lowest of our mechanisms for each, r²SCAN+rVV10 was off by 0.33 eV on average (98% of their mean size), and too low in each. On the same structures the error was 0.26 eV (77%) in HSE06-D3(BJ), 0.21 eV (62%) in rev-vdW-DF2, 0.19 eV (57%) in RPBE. An apparent activation energy of sticking is only a rough measure of the saddle's energy from the gas. RPBE has no dispersion term, so can put a state that dispersion binds, as it does a large adsorbed molecule, far too high. The methods' agreement is therefore also counted without it."], "members": [{"member": "Ge, at an adatom and the nearest rest atom (bare Ge and bare Ge)", "r²SCAN+rVV10": -0.35, "HSE06-D3(BJ)": -0.54, "rev-vdW-DF2": -0.35, "RPBE": 0.21}, {"member": "Si, at an adatom and the nearest rest atom (bare Si and bare Si)", "r²SCAN+rVV10": -0.36, "HSE06-D3(BJ)": -0.54, "rev-vdW-DF2": -0.39, "RPBE": 0.19}], "agreement": {"margin": 0.03, "all methods but RPBE": {"on_each_member's_sign": {"agree": 2, "disagree": 0}, "on_each_pair's_order": {"agree": 0, "disagree": 0, "too_close_to_tell": 1}}, "all methods": {"on_each_member's_sign": {"agree": 0, "disagree": 2}, "on_each_pair's_order": {"agree": 0, "disagree": 0, "too_close_to_tell": 1}}, "HSE06-D3(BJ) against r²SCAN+rVV10": {"on_each_member's_sign": {"agree": 2, "disagree": 0}, "on_each_pair's_order": {"agree": 0, "disagree": 0, "too_close_to_tell": 1}, "mean_difference": -0.185, "mean_absolute_difference_as_percent_of_the_mean_size": 52.1, "mean_absolute_difference_in_changes_between_members_as_percent_of_their_mean_size": null}, "rev-vdW-DF2 against r²SCAN+rVV10": {"on_each_member's_sign": {"agree": 2, "disagree": 0}, "on_each_pair's_order": {"agree": 0, "disagree": 0, "too_close_to_tell": 1}, "mean_difference": -0.015, "mean_absolute_difference_as_percent_of_the_mean_size": 4.2, "mean_absolute_difference_in_changes_between_members_as_percent_of_their_mean_size": null}, "RPBE against r²SCAN+rVV10": {"on_each_member's_sign": {"agree": 0, "disagree": 2}, "on_each_pair's_order": {"agree": 0, "disagree": 0, "too_close_to_tell": 1}, "mean_difference": 0.555, "mean_absolute_difference_as_percent_of_the_mean_size": 156.3, "mean_absolute_difference_in_changes_between_members_as_percent_of_their_mean_size": null}}}, {"quantity": "the reaction energy, in eV", "methods_and_checks": ["Plane-wave PAW DFT on slabs in the DFT code, with no zero-point terms. A learned potential proposed the structures, r²SCAN+rVV10 converged them, and any other method is a single point on those. This sort of step missed our check against measurements. Against 3 measured activation energies of hydrides' and HCl's sticking on Si(001) and Ge(001), with zero-point terms added and the lowest of our mechanisms for each, r²SCAN+rVV10 was off by 0.33 eV on average (98% of their mean size), and too low in each. On the same structures the error was 0.26 eV (77%) in HSE06-D3(BJ), 0.21 eV (62%) in rev-vdW-DF2, 0.19 eV (57%) in RPBE. An apparent activation energy of sticking is only a rough measure of the saddle's energy from the gas. RPBE has no dispersion term, so can put a state that dispersion binds, as it does a large adsorbed molecule, far too high. The methods' agreement is therefore also counted without it."], "members": [{"member": "Ge, at an adatom and the nearest rest atom (bare Ge and bare Ge)", "r²SCAN+rVV10": -1.31, "HSE06-D3(BJ)": -1.55, "rev-vdW-DF2": -0.97, "RPBE": -0.53}, {"member": "Si, at an adatom and the nearest rest atom (bare Si and bare Si)", "r²SCAN+rVV10": -2.16, "HSE06-D3(BJ)": -2.44, "rev-vdW-DF2": -1.97, "RPBE": -1.48}], "agreement": {"margin": 0.03, "all methods but RPBE": {"on_each_member's_sign": {"agree": 2, "disagree": 0}, "on_each_pair's_order": {"agree": 1, "disagree": 0}}, "all methods": {"on_each_member's_sign": {"agree": 2, "disagree": 0}, "on_each_pair's_order": {"agree": 1, "disagree": 0}}, "HSE06-D3(BJ) against r²SCAN+rVV10": {"on_each_member's_sign": {"agree": 2, "disagree": 0}, "on_each_pair's_order": {"agree": 1, "disagree": 0}, "mean_difference": -0.26, "mean_absolute_difference_as_percent_of_the_mean_size": 15.0, "mean_absolute_difference_in_changes_between_members_as_percent_of_their_mean_size": 4.7}, "rev-vdW-DF2 against r²SCAN+rVV10": {"on_each_member's_sign": {"agree": 2, "disagree": 0}, "on_each_pair's_order": {"agree": 1, "disagree": 0}, "mean_difference": 0.265, "mean_absolute_difference_as_percent_of_the_mean_size": 15.3, "mean_absolute_difference_in_changes_between_members_as_percent_of_their_mean_size": 17.6}, "RPBE against r²SCAN+rVV10": {"on_each_member's_sign": {"agree": 2, "disagree": 0}, "on_each_pair's_order": {"agree": 1, "disagree": 0}, "mean_difference": 0.73, "mean_absolute_difference_as_percent_of_the_mean_size": 42.1, "mean_absolute_difference_in_changes_between_members_as_percent_of_their_mean_size": 11.8}}}]}